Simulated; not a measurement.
{"formula": "GaAlCl4", "space_group": "Pnna", "property": "effective masses", "method": {"name": "r²SCAN+rVV10 without spin–orbit coupling or phonons, as the bare bands' conductivity masses, averaged over each edge's carriers at 300 K", "program": "The DFT code and BoltzTraP2 26.3.1", "known_error": "We have no test on bands as narrow as its holes', whose masses depend strongly on the functional, and whose real carriers often hop as small polarons, while in our tests the electrons' masses of 12 semiconductors were 8% off HSE06's."}, "notes": ["A carrier's mass is the harmonic mean over directions.", "The distance to the next band is the least at one k-point, among the states within 0.1 eV of the edge.", "Coordinates of k are in the reciprocal axes of the conventional cell.", "The remaining notes are on the crystal's structure and ground state.", "The gap of a halide in r²SCAN+rVV10 is typically 25 to 35% too narrow, by our tests."], "structure": {"cell": {"a": 7.114, "b": 9.401, "c": 9.388}, "sites": [["Ga", "4d", 0.1673, 0.25, 0.25], ["Al", "4c", 0.25, 0, 0.6826], ["Cl", "8e", 0.0093, 0.0443, 0.8138], ["Cl", "8e", 0.1685, 0.6786, 0.9466]], "relaxed_in": "r²SCAN+rVV10", "starting_structure": "a calculated one from the Materials Project"}, "values": {"electron_mass_mₑ": 1.3, "electron_masses_by_direction_mₑ": {"along c": 0.82, "along b": 1.5, "along a": 2.1}, "electron_density_of_states_mass_mₑ": 1.9, "effective_density_of_conduction_states_at_300_K_per_cm3": 6.4e+19, "conduction_bottom_at": "near k = (0.5, 0.11, 0.5)", "distance_to_the_next_conduction_band_eV": 0.0, "hole_mass_mₑ": 3.8, "hole_masses_by_direction_mₑ": {"along c": 2.2, "along a": 4.2, "along b": 12}, "hole_density_of_states_mass_mₑ": 6.5, "effective_density_of_valence_states_at_300_K_per_cm3": 4.1e+20, "valence_top_at": "near k = (0, 0.41, 0)", "distance_to_the_next_valence_band_eV": 0.0}, "ground_state": {"method": "r²SCAN+rVV10", "program": "dft", "energy_above_hull_meV_per_atom": 30, "magnetic_order": "none"}, "notes_on_the_results": {"notes": ["The remaining notes are on the crystal's structure and ground state.", "The crystal's relaxation began in space group P2_1/c with 24 atoms in the primitive cell, and ended within 0.03 Å of the higher symmetry of space group Pnna."]}, "run_times": {"this_property": ["r²SCAN+rVV10 single point with band energies, 6 runs (24 atoms, 16 k-points): from 14 s (bands at 32 k-points) to 42 s (bands at 320 k-points) on 16 vCPUs (AMD EPYC), summing to 2.9 min.", "r²SCAN+rVV10 single point with band energies (24 atoms, 16 k-points, bands at 1 k-point): 15 s on 4 vCPUs (AMD EPYC).", "BoltzTraP2, band interpolation and Boltzmann transport (24 atoms, 10 bands, 642 irreducible k-points): 12 s on 4 vCPUs (AMD EPYC).", "Together these used 48 vCPU-minutes."]}}